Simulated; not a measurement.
{"formula": "Cu2O(PO4)", "space_group": "Pnnm", "property": "lattice thermal conductivity", "of": {"temperature_K": 300}, "method": {"name": "harmonic phonons by finite displacements in r²SCAN", "program": "Our DFT code for the forces and phonopy 4.13 for the interpolation, with our own scripts for the force constants and sums", "known_error": "In our tests of r²SCAN, 11 of 136 crystals with a measured structure had an imaginary mode, and in 7 crystals whose lowest mode was at 20i to 73i cm⁻¹, VASP's lay within 9 cm⁻¹ of it."}, "notes": ["Its magnetic state has less symmetry than its space group, as has any distortion that comes with it, which can split modes, and where it makes two kinds of one named point, the softer is listed.", "The remaining notes are on the crystal's structure and ground state.", "r²SCAN can choose the wrong magnetic order, or give one to a crystal that really has none."], "caution": "Some of these results are doubtful; see the notes after them.", "structure": {"cell": {"a": 7.959, "b": 8.49, "c": 5.682}, "sites": [["Cu", "4e", 0, 0, 0.246], ["Cu", "4g", 0.3485, 0.1118, 0], ["P", "4g", 0.2732, 0.7482, 0], ["O", "4g", 0.1198, 0.0827, 0], ["O", "4g", 0.3705, 0.5852, 0], ["O", "4g", 0.4075, 0.8816, 0], ["O", "8h", 0.1686, 0.7578, 0.2226]], "relaxed_in": "r²SCAN", "starting_structure": "a calculated one from the Alexandria database"}, "values": {"conductivity_W_per_m_K": null}, "ground_state": {"method": "r²SCAN", "program": "our DFT code", "energy_above_hull_meV_per_atom": 38, "magnetic_order": "antiferromagnetic"}, "notes_on_the_results": {"notes": ["No conductivity was calculated, since the Boltzmann equation needs every phonon to be real.", "With so small a gap the electrons are smeared by 0.15 eV, as a metal's are, which can put some of them across it.", "There are imaginary modes at 2 of the 8 wavevectors that were calculated. The lowest calculated mode is 49i cm⁻¹ at Γ. It has 65% of its kinetic energy on O and 32% on Cu. O moves furthest. So the crystal would distort at 0 K, unless zero-point motion prevents it. Heat can make such a structure stable, which harmonic phonons can't show.", "The remaining notes are on the crystal's structure and ground state.", "In its magnetic order, a distortion shifts atoms by up to 0.01 Å, which is averaged out in the structure that is given.", "Without a U, the gap in r²SCAN of a compound with moments on an open d shell can be several times too narrow."]}, "run_times": {"this_property": ["Our DFT code, r²SCAN single point, 267 runs (spin-polarised): from 85 s (64 atoms, 64 k-points) to 6.5 min (128 atoms, 32 k-points) on 16 vCPUs (AMD EPYC), summing to 16 h.", "Our DFT code, r²SCAN single point, 121 runs (128 atoms, 48 k-points, spin-polarised): 2.6 to 5.0 min each on 32 vCPUs (AMD EPYC), summing to 7.6 h.", "phonopy, phonon spectrum and thermal properties from given force constants (32 atoms): 3 s on 4 vCPUs (AMD EPYC).", "phonopy, phonon density of states from given force constants (32 atoms): 2 s on 4 vCPUs (AMD EPYC).", "Together these used 506 vCPU-hours."]}}